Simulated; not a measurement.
{"formula": "BaSnO3", "space_group": "Pm-3m", "property": "the elastic constants, and the bulk, shear and Young's moduli", "method": {"name": "small strains, starting from the crystal as relaxed in LAK", "program": "VASP 6.6.1", "run_in": "LAK", "as_run": ["VASP strained the relaxed crystal, in LAK."], "in_general": "The cell is strained slightly along each independent direction, its atoms are relaxed, and the elastic constants are read from the stresses, in the ground state's own method and magnetic order. The moduli are Hill's means for a dense polycrystal at 0 K. They say how a perfect crystal gives at first, and nothing of when it yields or breaks. Our DFT code, VASP or ABINIT gives the forces and stresses, and our own scripts fit the constants to them. Outside our DFT code they also relax the atoms, and they correct VASP's stress for its cutoff."}, "notes": ["VASP strained the relaxed crystal, in LAK."], "structure": {"cell": {"a": 4.171}, "sites": [["Ba", "1a", 0, 0, 0], ["Sn", "1b", 0.5, 0.5, 0.5], ["O", "3c", 0, 0.5, 0.5]], "relaxed_in": "LAK", "starting_structure": "a measured one from the Crystallography Open Database"}, "values": {"bulk_modulus_in_GPa": 156, "shear_modulus_in_GPa": 105, "Young's_modulus_in_GPa": 258}, "notes_on_the_results": {"notes": ["Elastic constants in GPa (atoms relaxed under strains of about 1%): C₁₁ = 288, C₁₂ = 89.9, C₄₄ = 110.", "A polycrystal, by Hill's mean: bulk modulus 156 GPa, shear modulus 105 GPa, Young's modulus 258 GPa, Poisson's ratio 0.22."]}, "run_times": {"this_calculation": ["The learned potential PET-OMat, finite-difference Hessian to precondition DFT's relaxation, 2 runs (5 atoms): 1 s each on 4 vCPUs (AMD EPYC).", "VASP, LAK relaxation in a fixed cell for the elastic constants, 2 runs (5 atoms, 256 k-points, 1 step): 63 to 74 s each on 4 vCPUs (AMD EPYC).", "Together these used 9.3 vCPU-minutes."]}}